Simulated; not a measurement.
{"formula": "CuVS2", "space_group": "R3m", "property": "magnetic ground state among collinear orders", "method": {"name": "r²SCAN", "program": "dft", "known_error": "On insulators without a U in our tests, it told rightly whether a magnet has a net moment or is an antiferromagnet in 124 of 135, missed measured ordered moments by 0.4 μB on average, and gave an order to 9 of 22 that really have none. Its competing phases and elements may have used one too. Put on one zero, their energies agreed within 0.13 meV per atom in nine of ten, but about one magnetic run in fifty ended in another state."}, "notes": ["The moments are spins alone, and a site's is that within a sphere whose radius is about 0.4 of its atom's shortest bond."], "caution": "Some of these results are doubtful; see the notes after them.", "values": {"magnetic_order": "antiferromagnetic", "kind_of_order_is_decided_in_this_method": true, "net_moment_μB_per_formula_unit": 0.0, "site_moments_μB": {"V": [1.18, -1.18]}, "list_of_orders": [{"order": "the ground state's order (spins opposed in 2/3 of the V–V pairs at 3.32 Å, 1/3 at 5.75 Å and 2/3 at 6.73 Å)", "energy_meV_per_magnetic_atom": -104}, {"order": "spins opposed in 2/3 of the V–V pairs at 3.32 Å, 2/3 at 5.75 Å and 2/3 at 6.73 Å", "energy_meV_per_magnetic_atom": -83}, {"order": "spins opposed in 2/3 of the V–V pairs at 3.32 Å, 2/3 at 5.75 Å and 1/3 at 6.73 Å", "energy_meV_per_magnetic_atom": -82}, {"order": "no moments", "energy_meV_per_magnetic_atom": 0}]}, "structure": {"cell": {"a": 3.32, "c": 19.346}, "sites": [["Cu", "3a", 0, 0, 0], ["V", "3a", 0, 0, 0.1469], ["S", "3a", 0, 0, 0.7358], ["S", "3a", 0, 0, 0.887]], "relaxed_in": "r²SCAN", "starting_structure": "a calculated one from the Alexandria database"}, "ground_state": {"method": "r²SCAN", "program": "dft", "energy_above_hull_meV_per_atom": 104}, "notes_on_the_results": {"notes": ["By their coarse meshes of k-points, the list's energies can be several meV off.", "Spins are opposed in 2/3 of the V–V pairs at 3.32 Å.", "This is the lowest state found from 15 collinear starts. The list's distances and energies, per V, are from rougher runs with fewer k-points, on one structure close to the final one. With the two compared states relaxed and with the full k-points, this state lies 75 meV per V below the state without moments. In the list, the state at 0 is a metal.", "By our own fit to the orders' energies, the couplings compete. So a non-collinear order, which this search leaves out, is likely to be lower.", "Without a U, the gap in r²SCAN of a compound with moments on an open d shell can be several times too narrow."]}}